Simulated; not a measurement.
{"material": "A free film of non-polar orthorhombic (Pbcn) ZrO2 with (110) faces, 2 layers of cations thick, at its crystal's own lattice, bare", "series": ["A free film of non-polar orthorhombic (Pbcn) ZrO2 with (110) faces, at its crystal's own lattice, bare. What changes is the thickness.", "A free film of a compound in the phase non-polar orthorhombic (Pbcn) with (110) faces, 2 layers of cations thick, at its crystal's own lattice, bare. What changes is the compound."], "method": "Plane-wave PAW DFT in VASP 6.6.1, with static nuclei and a 600 eV cutoff, on a neutral periodic film of Zr8O16 with 14 Å of vacuum and a dipole correction. It was cut from the crystal's r²SCAN+rVV10 structure (indexed on a cell of 5.029, 5.615 and 5.183 Å at 90.0°, 90.0° and 90.0°), with a face of 5.183 × 7.538 Å at 90.0°. Energies are on a 2×1 k-mesh that is shifted off Γ. Levels are on a 2×2 one with Γ, which can miss a band's edge, and so are HSE06's energies, as differences from r²SCAN+rVV10's. One-shot HSE06 is HSE06's energy and levels on r²SCAN+rVV10's orbitals, without self-consistency. There is no vibrational energy, substrate or electrode. The learned potential PET-MAD, with an electrostatic term of ours, relaxed 218 arrangements of a face on 1 cut between the layers of cations, with the inside held, and then 10 whole films. It also relaxed 3 starts made from the forms that like films take at another thickness or strain, in a smaller cell or in a like compound. With steps from PET-MAD, r²SCAN+rVV10 relaxed 6 structures, and this is the lowest that keeps the phase. The others ended -0.37, -0.37, -0.37, -0.37 and -0.38 eV from it. No larger cell was searched, and no other phase unless this film or a like one fell into it. It was held to the symmetry that it was cut with. The other functionals' values are single points on that structure and on its crystal's. By our own marks, a film keeps its phase if at most a twentieth of its middle layers' bonds break, as few are new, and as vectors they lie within 0.35 Å of the crystal's on average. A bond that moves by over 1.2 Å counts as broken.", "known_errors": ["r²SCAN+rVV10's bare surface energies, as means over Wulff shapes, against 17 measured on oxides, nearly all by calorimetry on powders: 28% off on average (our mark is 25%), and 7 are too large in size; the changes between them are 79% off (mark 50%), and 37 of 49 go the right way. This missed our marks. The measurements disagree too: monoclinic ZrO2 has 3.45 J/m² by its heat of solution (Radha et al., 2009), and 1.93 by that of adsorbing water (Drazin and Castro, 2015).", "r²SCAN+rVV10's shifts of the outer atoms, against 18 from diffraction on TiO2, Al2O3, MgO and ZnO: 64% off on average (our mark is 40%), and 12 are too large in size; 16 of 18 have the right sign. This missed our marks.", "The crystals' ionisation energies in HSE06, one-shot or self-consistent, against 9 from photoemission on oxides and GaN: 7% off on average (our mark is 10%), and 3 are too large in size; the changes between them are 71% off (mark 50%), and 24 of 27 go the right way. This missed our marks.", "A search with twice the effort, from another seed, found a lower form, by over 0.02 J/m², in 0 of 40 bare films that keep their phase. The largest gain was 0.00 J/m², or 0% of their mean surface energy.", "The records give the forms so found, but a film with no such start may have missed as much.", "In PBEsol, Quantum ESPRESSO's energies for each area differ from VASP's by 1.1% on average, in 82 of our bare films.", "On average over the 319 of our bare ZrO2 films that had both, one-shot HSE06 differs from self-consistent HSE06 by 0.2% in the energy for each area, +0.05 eV (+0.6%) in the ionisation energy and +0.12 eV (+2.4%) in the gap."], "doubts": ["Some of these results are doubtful; see the notes after them."], "thickness_at_the_crystal's_density_nm": 0.75, "r²SCAN+rVV10_phase": "Of the 36 bonds that its middle has as cut, it has broken 0, and it has made 0 new. As vectors they lie 0.25 Å from the crystal's. The coordination there is 5.3. So it keeps its phase, but only while its symmetry is held. Without its symmetry, the lowest film that was found lies 0.38 eV a cell (47 meV per cation) lower in r²SCAN+rVV10, at the same lattice. Of the 36 bonds that that one's middle has as cut, it has broken 0, and it has made 2 new. As vectors they lie 0.39 Å from the crystal's. The coordination there is 5.5. So it narrowly fails our marks, and is counted as having left its phase, though it may only be a distorted form of that.", "energies": {"about": "The film's energy over that of its crystal, for the area of its two faces, so it's their mean.", "surface_energy_J_per_m2": {"r²SCAN+rVV10": 1.629, "r²SCAN": 1.433, "PBEsol": 1.296, "LDA": 1.461, "one-shot HSE06": 1.312, "HSE06": 1.31, "spread_as_percent_of_the_main_value": 20}, "the_compound's_usual_phase": "monoclinic (P2₁/c)", "the_film's_energy_over_that_phase's_crystal_meV_per_cation": {"r²SCAN+rVV10": 1135.3, "r²SCAN": 999.6, "PBEsol": 949.6, "LDA": 1088.5, "one-shot HSE06": 908.2, "HSE06": 911.0}, "its_own_crystal's_part_of_that_meV_per_cation": {"r²SCAN+rVV10": 142.5, "r²SCAN": 125.9, "PBEsol": 159.5, "LDA": 198.1, "one-shot HSE06": 108.6, "HSE06": 112.1}}, "r²SCAN+rVV10_stress": {"about": "The film's stress beyond its crystal's, as the mean of its two faces. It's positive where a face would shrink, and x is along the cell's first axis.", "surface_stress_N_per_m": {"xx": -3.45, "yy": -0.08, "xy": -0.01}}, "levels_eV": {"the_top's_vacuum_over_the_bottom's": {"r²SCAN+rVV10": 0.0, "r²SCAN": 0.0, "PBEsol": 0.0, "LDA": 0.0, "HSE06": 0.0}, "about_the_edges": "Against the vacuum beside each face. The film's own edges are its last filled and first empty levels, wherever in the film they lie. The crystal's edges are those of the bulk, placed by the mean potential at the middle layers' cations, so they leave out surface states and confinement.", "the_film's_own_edges": {"r²SCAN+rVV10": {"top": {"ionisation_energy": 6.69, "electron_affinity": 2.15}, "bottom": {"ionisation_energy": 6.69, "electron_affinity": 2.15}, "gap": 4.54}, "one-shot HSE06": {"top": {"ionisation_energy": 7.43, "electron_affinity": 1.68}, "bottom": {"ionisation_energy": 7.43, "electron_affinity": 1.68}, "gap": 5.75}, "HSE06": {"top": {"ionisation_energy": 7.39, "electron_affinity": 1.74}, "bottom": {"ionisation_energy": 7.39, "electron_affinity": 1.74}, "gap": 5.64}}, "the_crystal's_edges": {"r²SCAN+rVV10": {"top": {"ionisation_energy": 6.68, "electron_affinity": 1.59}, "bottom": {"ionisation_energy": 6.68, "electron_affinity": 1.59}, "gap": 5.08}, "one-shot HSE06": {"top": {"ionisation_energy": 7.44, "electron_affinity": 1.1}, "bottom": {"ionisation_energy": 7.44, "electron_affinity": 1.1}, "gap": 6.34}, "HSE06": {"top": {"ionisation_energy": 7.4, "electron_affinity": 1.15}, "bottom": {"ionisation_energy": 7.4, "electron_affinity": 1.15}, "gap": 6.24}}, "a_triplet's_energy_over_this_state_in_r²SCAN+rVV10": "about 4.7. "}, "r²SCAN+rVV10_structure": {"about": "Coordinations are Hoppe's effective ones, with their weighted bond lengths. An anion's charge is Bader's, with its hydrogens'. A face's anions are those down to 1.2 Å under its outer layer of cations.", "space_group_within_0.05_A": "P2_1/c", "its_cut_leaves_two_like_faces": true, "the_crystal": {"coordination": 5.7, "bond_A": 2.096, "bader_charge_e": 2.69, "anions": ["8 O on 3 cations at 2.11 Å, -1.34 e"]}, "layers_of_cations_from_the_top": {"coordination": [5.3, 5.3], "bond_A": [2.064, 2.064], "bader_charge_e": [2.63, 2.63]}, "spacings_between_them_A": [3.724], "their_changes_from_the_crystal's_percent": [-0.6], "each_face's_anions_and_any_foreign_ones_inside": {"top": ["2 O on 2 cations at 2.00 Å, -1.25 e", "4 O on 3 cations at 2.10 Å, -1.35 e"], "bottom": ["2 O on 2 cations at 2.00 Å, -1.25 e", "4 O on 3 cations at 2.10 Å, -1.35 e"]}, "cell_A": [[5.183, 0.0, 0.0], [0.0, 7.538, 0.0], [0.0, 0.0, 20.1]], "fractional_positions": {"O": "0.9643 0.7190 0.6509; 0.5357 0.2190 0.6509; 0.0571 0.3184 0.6242; 0.4429 0.8184 0.6242; 0.5779 0.5180 0.5671; 0.9221 0.0180 0.5671; 0.4188 0.1143 0.5308; 0.0812 0.6143 0.5308; 0.9188 0.2816 0.4692; 0.5812 0.7816 0.4692; 0.0779 0.8779 0.4329; 0.4221 0.3779 0.4329; 0.5571 0.0775 0.3758; 0.9429 0.5775 0.3758; 0.0357 0.1769 0.3491; 0.4643 0.6769 0.3491", "Zr": "0.2368 0.5602 0.6190; 0.2632 0.0602 0.6190; 0.7371 0.2717 0.5663; 0.7629 0.7717 0.5663; 0.2371 0.1242 0.4337; 0.2629 0.6242 0.4337; 0.7368 0.8357 0.3810; 0.7632 0.3357 0.3810"}}, "notes_on_the_results": {"doubts": ["ZrO2's free Pbcn crystal isn't quite a minimum in r²SCAN+rVV10. "]}, "run_times": ["a crystal's r²SCAN+rVV10 relaxation in VASP, with steps from PET-MAD, 10 runs (12 to 24 atoms): 274 to 1,537 s each on 16 vCPUs (AMD EPYC, Intel Xeon).", "a search of the faces with the learned potential PET-MAD, 2 runs (24 atoms): 121 to 156 s each on 16 vCPUs (AMD EPYC).", "a film's r²SCAN+rVV10 relaxation in VASP, with steps from PET-MAD, 6 runs (24 atoms): 371 to 1,674 s each on 8 vCPUs (AMD EPYC).", "relaxations with the learned potential PET-MAD (24 atoms): 29 s on 8 vCPUs (Intel Xeon).", "a film's single points in VASP, in r²SCAN+rVV10, r²SCAN, PBEsol and the LDA, with Bader's charges by critic2 (24 atoms): 420 s on 8 vCPUs (AMD EPYC).", "a film's r²SCAN+rVV10 single point in VASP, as a triplet (24 atoms): 799 s on 8 vCPUs (AMD EPYC).", "a film's one-shot HSE06 single point in VASP, after one in r²SCAN+rVV10 (24 atoms): 187 s on 16 vCPUs (AMD EPYC).", "a film's HSE06 single point in VASP, after one in r²SCAN+rVV10 (24 atoms): 1,634 s on 16 vCPUs (AMD EPYC).", "a crystal's single points in VASP, in r²SCAN+rVV10, r²SCAN, PBEsol and the LDA, with Bader's charges by critic2 (12 atoms): 157 s on 8 vCPUs (Intel Xeon).", "a crystal's one-shot HSE06 single point in VASP, after one in r²SCAN+rVV10, 3 runs (12 atoms): 168 to 199 s each on 8 vCPUs (AMD EPYC, Intel Xeon).", "a crystal's HSE06 single point in VASP, after one in r²SCAN+rVV10, 3 runs (12 atoms): 838 to 1,324 s each on 32 vCPUs (AMD EPYC).", "a crystal's single points in VASP, in r²SCAN+rVV10, r²SCAN, PBEsol and the LDA, with Bader's charges by critic2, 2 runs (12 atoms): 179 to 256 s each on 16 vCPUs (AMD EPYC).", "a crystal's r²SCAN+rVV10 relaxation in VASP, with steps from PET-MAD, 2 runs (12 atoms): 330 to 446 s each on 8 vCPUs (Intel Xeon)."]}